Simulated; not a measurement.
{"formula": "Cu8Au2Si", "space_group": "C2/m", "property": "electric field gradients and quadrupole couplings", "method": {"name": "r²SCAN", "program": "dft", "known_error": "These runs use's own PAW data, which differ from the ground state's."}, "notes": ["The gradients are for atoms at rest. Vzz is the tensor's principal value of largest size. A coupling is the size of eQVzz/h, for the isotope's tabulated quadrupole moment Q (Stone, IAEA, INDC(NDS)-0833, 2021). A site's number counts its element's sites in the structure's order.", "Spin–orbit coupling is left out, which can move the gradients at and beside Au. In our tests it moved some heavy elements' by next to nothing, and Bi's in Bi₂Se₃ by over half."], "caution": "Some of these results are doubtful; see the notes after them.", "values": {"sites": {"Cu1": {"Vzz_1e21_V_per_m2": 1.64, "asymmetry": 0.59, "isotope": "63Cu", "quadrupole_coupling_size_MHz": 8.72, "highest_NQR_line_MHz": 4.61}, "Cu2": {"Vzz_1e21_V_per_m2": 2.1, "asymmetry": 0.19, "isotope": "63Cu", "quadrupole_coupling_size_MHz": 11.2, "highest_NQR_line_MHz": 5.63}, "Cu3": {"Vzz_1e21_V_per_m2": -1.29, "asymmetry": 0.02, "isotope": "63Cu", "quadrupole_coupling_size_MHz": 6.85, "highest_NQR_line_MHz": 3.43}, "Cu4": {"Vzz_1e21_V_per_m2": -1.76, "asymmetry": 0.1, "isotope": "63Cu", "quadrupole_coupling_size_MHz": 9.36, "highest_NQR_line_MHz": 4.69}, "Au": {"Vzz_1e21_V_per_m2": 2.93, "asymmetry": 0.99, "isotope": "197Au", "quadrupole_coupling_size_MHz": 38.8, "highest_NQR_line_MHz": 22.3}, "Si": {"Vzz_1e21_V_per_m2": 0.9, "asymmetry": 0.93}}}, "structure": {"cell": {"a": 13.297, "b": 3.739, "c": 5.863, "beta": 106.36}, "sites": [["Cu", "4i", 0.0836, 0, 0.4359], ["Cu", "4i", 0.17, 0, 0.9056], ["Cu", "4i", 0.368, 0, 0.8352], ["Cu", "4i", 0.4622, 0, 0.2719], ["Au", "4i", 0.2796, 0, 0.353], ["Si", "2a", 0, 0, 0]], "relaxed_in": "r²SCAN", "starting_structure": "a calculated one from the Alexandria database"}, "ground_state": {"method": "r²SCAN", "program": "dft", "energy_above_hull_meV_per_atom": 32, "magnetic_order": "none"}, "notes_on_the_results": {"notes": ["At Au, a coarser mesh of k-points changes the gradient by 9%.", "By Löwdin's projections in the DFT code, Au's d orbitals hold 9.75 electrons, and dxy + dx²−y² − (dxz + dyz)/2 − dz² is 0.00, with z along the axis of Vzz. These counts move charge from anions to cations, so they compare only between sites with like neighbours, and to about 0.03 electron. A positive imbalance makes Vzz more positive, but uneven p orbitals, which aren't counted, often outweigh it.", "The gradient at Au is less sure than the known error says. Those of linear gold(I) were 11 to 38% too small, and those of square-planar gold(III) up to 1.9 mm/s off, most of all where the measured one is near zero.", "At Cu1, Cu2, Cu3, Cu4 and Si, a coarser mesh of k-points may change the gradient by up to a quarter, or by 0.04 × 10²¹ V/m² where it is small.", "Where the asymmetry is near 1, Vzz's sign and axis say little."]}, "run_times": {"this_property": ["r²SCAN single point with electric field gradients (11 atoms, 1,440 k-points): 33 s on 16 vCPUs (Intel Xeon).", "r²SCAN single point with electric field gradients on a coarser k-mesh as a check (11 atoms, 720 k-points): 97 s on 4 vCPUs (Intel Xeon).", "r²SCAN single point (11 atoms, 648 k-points): 28 s on 16 vCPUs (AMD EPYC).", "Together these used 23 vCPU-minutes."]}}